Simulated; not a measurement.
{"formula": "Ba3SnP3", "space_group": "P2_1/c", "property": "lattice thermal conductivity", "of": {"temperature_K": 300}, "method": {"name": "the phonons' Boltzmann equation with three-phonon, four-phonon and isotope scattering, and wave-like tunnelling between branches, on forces from r²SCAN+rVV10", "program": "The DFT code, phono3py 4.13 and FourPhonon 1.3, with our own scripts for the force constants", "known_error": "In our test of r²SCAN near 300 K on 44 crystals that are bonded in three dimensions, it lay typically 13% above single crystals' measured values and 50% above polycrystals', and one in ten was off by a factor of 2."}, "notes": ["The crystal is taken as perfectly ordered, and any mixing of its elements on one kind of site, as in a solid solution, would usually lower the conductivity, and greatly if their masses differ widely.", "The conductivity is a mean over directions, for the perfect lattice as it is at 0 K, whether or not that survives to this temperature.", "The force constants were fitted to the forces in 70 randomly displaced supercells, with Born charges found by perturbation theory with r²SCAN.", "The strongest bonds set the cubic forces' share, which says little of a loosely held atom.", "The carriers' medians are weighted by the heat that each mode carries, and that of the free path needn't be the product of the other two. These medians follow whichever modes still carry the heat, so more scattering can raise them.", "Branches are counted from the lowest at each wavevector.", "The phonons' mesh has 175 wavevectors, and a listed mode's share of the heat is that of all its equivalent wavevectors together. The modes nearest Γ also stand for the longer waves that the mesh misses, so their shares, and those of the lowest frequencies, depend on the mesh.", "Tunnelling between branches is in the conductivity, and is left out of the shares of the heat and of the medians.", "An element's sites are numbered in the order in which the structure lists them.", "Wavevectors q are in the reciprocal axes of the conventional cell.", "The values leave out spin–orbit coupling."], "caution": "The crystal's structure or ground state is in some doubt; see the notes after the results.", "values": {"conductivity_W_per_m_K": 0.77, "conductivity_by_axis_W_per_m_K": {"a": 0.7, "b": 0.69, "c": 0.9}, "principal_conductivities_W_per_m_K": [0.69, 0.7, 0.92], "isotopically_pure_conductivity_W_per_m_K": 0.77, "conductivity_in_100_nm_grains_W_per_m_K": 0.63, "conductivity_by_axis_within_one_100_nm_grain_W_per_m_K": {"a": 0.58, "b": 0.56, "c": 0.73}, "frequency_below_which_heat_is_carried_in_100_nm_grains_cm-1": {"50%": 31, "90%": 104}, "percent_of_heat_by_the_lowest_three_branches_in_100_nm_grains": 62, "lattice_thermal_diffusivity_mm2_per_s": 0.62, "isochoric_heat_capacity_MJ_per_m3_K": 1.25, "heat_carriers": {"median_free_path_nm": 26, "median_speed_km_per_s": 1.9, "median_lifetime_ps": 11, "percent_of_heat_capacity_that_carries_half_the_heat": 0.43}, "frequency_below_which_heat_is_carried_cm-1": {"50%": 29, "90%": 91}, "percent_of_heat_by_frequency_cm-1": {"0 to 20": 28, "20 to 40": 45, "40 to 60": 8, "60 to 80": 7, "80 to 100": 4, "100 to 120": 2, "120 to 140": 0, "140 to 160": 0, "160 to 180": 1, "over 180": 5}, "percent_of_heat_by_branch": {"1": 22, "2": 22, "3": 26, "4": 2, "5": 2, "6": 1, "7 to 84": 26}, "modes_that_carry_the_most_heat": [{"branch": 3, "at": "q = (0, 0, 1/7)", "equivalent_wavevectors": 2, "frequency_cm-1": 26, "speed_km_per_s": 4.2, "lifetime_ps": 19, "percent_of_heat": 5.2}, {"branch": 3, "at": "q = (0, 1/5, 1/7)", "equivalent_wavevectors": 4, "frequency_cm-1": 31, "speed_km_per_s": 3.7, "lifetime_ps": 13, "percent_of_heat": 4.8}, {"branch": 3, "at": "q = (0, 1/5, 0)", "equivalent_wavevectors": 2, "frequency_cm-1": 20, "speed_km_per_s": 3.6, "lifetime_ps": 24, "percent_of_heat": 4.0}, {"branch": 3, "at": "q = (1/5, 0, −1/7)", "equivalent_wavevectors": 2, "frequency_cm-1": 29, "speed_km_per_s": 3.5, "lifetime_ps": 15, "percent_of_heat": 3.5}, {"branch": 2, "at": "q = (0, 1/5, 1/7)", "equivalent_wavevectors": 4, "frequency_cm-1": 19, "speed_km_per_s": 2.2, "lifetime_ps": 22, "percent_of_heat": 2.9}, {"branch": 3, "at": "q = (1/5, 0, 0)", "equivalent_wavevectors": 2, "frequency_cm-1": 31, "speed_km_per_s": 3.5, "lifetime_ps": 12, "percent_of_heat": 2.7}, {"branch": 3, "at": "q = (1/5, 1/5, −1/7)", "equivalent_wavevectors": 4, "frequency_cm-1": 34, "speed_km_per_s": 3.0, "lifetime_ps": 9.2, "percent_of_heat": 2.6}, {"branch": 1, "at": "q = (0, 0, 1/7)", "equivalent_wavevectors": 2, "frequency_cm-1": 13, "speed_km_per_s": 2.0, "lifetime_ps": 42, "percent_of_heat": 2.6}], "heat_capacity_weighted_anharmonic_linewidth_percent_of_frequency": 3.3, "cubic_forces_at_classical_thermal_displacements_percent_of_harmonic": 21, "four_phonon_percent_of_heat_carrying_phonons_scattering": 11, "tunnelling_percent_of_conductivity": 23}, "structure": {"cell": {"a": 8.819, "b": 12.697, "c": 8.625, "beta": 114.23}, "sites": [["Ba", "4e", 0.0001, 0.1648, 0.0088], ["Ba", "4e", 0.2321, 0.5696, 0.2016], ["Ba", "4e", 0.4396, 0.2053, 0.821], ["Sn", "4e", 0.3354, 0.5062, 0.8616], ["P", "4e", 0.1664, 0.1322, 0.433], ["P", "4e", 0.2574, 0.6972, 0.8749], ["P", "4e", 0.3407, 0.0314, 0.0806]], "relaxed_in": "r²SCAN+rVV10", "starting_structure": "a calculated one from the Materials Project"}, "ground_state": {"method": "r²SCAN+rVV10", "program": "dft", "energy_above_hull_meV_per_atom": 0, "magnetic_order": "none"}, "notes_on_the_results": {"notes": ["The direction of the lowest principal value lies along b.", "The conductivity would be 10% higher without four-phonon scattering, and unchanged in the relaxation-time approximation.", "Our own correction for the longest sound waves, which phono3py's mesh samples poorly, gives 15% of the conductivity.", "The grains' walls are taken to scatter every phonon. The conductivity in grains includes 0.18 W/(m K) of tunnelling, which was calculated again with the walls' scattering added to the modes' widths. The values by axis within one grain include tunnelling.", "Tunnelling isn't calculated again for the mean values without four-phonon scattering and with one isotope of each element, but is held at 0.18 W/(m K).", "By the fitted force constants, the lowest optical mode at Γ is 37 cm⁻¹, moving the atoms mostly along c, with 97% of its kinetic energy on Ba (89% on Ba3); and the lowest mode of the waves that double the cell, at q = (0, 1/2, 0), is 25 cm⁻¹, moving the atoms mostly along c, with 73% of its kinetic energy on Ba (34% on Ba3 and 20% on Ba2), 15% on Sn and 12% on P. Under 40 cm⁻¹ the fit can be off by tens of cm⁻¹, and can hide a weak instability. A mode can be low because its atoms are heavy, so these shares needn't show which atom is held most loosely.", "A separate calculation of its harmonic spectrum, by frozen waves, found no imaginary mode at its own wavevectors.", "The remaining notes are on the crystal's structure and ground state.", "At its size, the gap in r²SCAN+rVV10 is typically 20 to 40% too narrow, by our tests, and can be under half the real one."]}, "run_times": {"this_property": ["Drawing of randomly displaced supercells: 3 s on 4 vCPUs (AMD EPYC).", "r²SCAN+rVV10 single point, 74 runs: from 14 s (112 atoms, 2 k-points) to 97 s (140 atoms, 2×2×2 k-mesh) on 16 vCPUs, summing to 43 min.", "r²SCAN DFPT permittivity and Born charges with their ground state (28 atoms, 32 k-points, further k-points of its own for the field's response): 4.8 min on 16 vCPUs (AMD EPYC).", "phono3py and FourPhonon, phonon Boltzmann transport with three-phonon scattering and randomly sampled four-phonon processes, after a fit of force constants to given forces (28 atoms, 175 three-phonon q-points): 13 min on 16 vCPUs (AMD EPYC).", "Together these used 16 vCPU-hours."]}}